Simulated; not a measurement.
{"formula": "Sc3Mg2Co", "space_group": "Cmmm", "property": "magnetocrystalline anisotropy and orbital moments", "method": {"name": "r²SCAN with spin–orbit coupling, in the projected form, by second variation, summed by tetrahedra", "program": "dft", "known_error": "On 20 ferromagnetic metals in our tests, given their measured structures and orders, it had the measured easy direction for 16 and the anisotropy constant within a factor of two for 10, but another order can reverse its sign. r²SCAN has no unique form for spins that can tilt. On 60 random magnets with small cells, in the DFT code but with smearing, older PAW data and coarser k-meshes, the spin–orbit part in its multicollinear form, which we trust less, differed from the projected form's by a median of 21%, and had the other sign for 6. In the projected form, second variation came within 10% of self-consistent runs for 56 of the 58 of those that had both."}, "notes": ["The anisotropy is for 0 K, and includes the dipolar energy. We haven't tested the orbital moments against measurements.", "An element's sites are numbered as they come in the structure.", "The remaining notes are on the crystal's structure and ground state.", "r²SCAN puts the magnetic metals Cr, Fe and Co too low in energy beside many of their compounds, so one that has been made can seem unstable, most of all where that element is among its competing phases."], "caution": "The crystal's structure or ground state is in some doubt; see the notes after the results.", "values": {"anisotropy_constant_MJ_per_m3": 0.037, "anisotropy_energy_meV_per_magnetic_atom": 0.03, "easy_axis": "a", "hard_axis": "b", "direction_is_clear_of_the_k_point_error": true, "orbital_moments_μB": {"spins along a": {"Sc1": 0.003, "Sc2": -0.005, "Co": 0.038}, "spins along c": {"Sc1": -0.003, "Sc2": -0.002, "Co": 0.022}}}, "structure": {"cell": {"a": 4.992, "b": 15.946, "c": 3.302}, "sites": [["Sc", "2a", 0, 0, 0], ["Sc", "4j", 0, 0.3815, 0.5], ["Mg", "4i", 0, 0.1983, 0], ["Co", "2b", 0.5, 0, 0]], "relaxed_in": "r²SCAN", "starting_structure": "a calculated one from the Alexandria database"}, "ground_state": {"method": "r²SCAN", "program": "dft", "energy_above_hull_meV_per_atom": 147, "magnetic_order": "antiferromagnetic", "kind_of_order_is_decided_in_this_method": false}, "notes_on_the_results": {"notes": ["In the calculated order, spins are parallel out to 8.28 Å, and opposed in all of the Co–Co pairs at 8.35 Å and in all at 8.98 Å. The real crystal's pattern can be another.", "Spin–orbit coupling is added to the collinear state by second variation. In r²SCAN the spin moments within atomic spheres are Sc1 ±0.06, Sc2 ±0.14, Co ±0.73 μB.", "The easiest direction is a. Spins along c cost 0.0301 meV per magnetic atom more, and along b, the hardest, 0.0449. The barrier between the first two is K = 0.0367 MJ/m³, to within about 0.0044 from the k-points and how they are summed.", "In meV per magnetic atom, the energy along c less that along a is made of +0.0316 from spin–orbit coupling in second variation with smearing, −0.0005 from removing the smearing and −0.0011 from the dipolar fields between the atoms (without a sample's shape). Half the change in each element's spin–orbit energy is Sc −0.0019, Mg +0.0003, Co +0.0328. That splits what two elements cause together equally between them, and would add up to the first part if second order were exact.", "Orbital moments are means over a site's atoms, projected on orthogonalised (Löwdin) atomic orbitals, in second variation, and positive where parallel to the atom's spin.", "The dipolar part is summed over the spin density of the run without spin–orbit coupling. It leaves out each atom's field on itself, taking an atom to be all the points that lie nearest to it. With touching spheres as the atoms, it would be −0.0015 meV per magnetic atom, in place of −0.0011.", "In its projected form, r²SCAN sees the spin density only along the direction that is being tested, so a tilt of the spins away from that direction has no exchange field.", "The finest k-mesh has 1,344 points. The directions' energies are summed on it by tetrahedra, which have no smearing but converge more slowly with the k-mesh. The density, the spin and orbital moments and the elements' shares have a Gaussian smearing of 0.1 eV. The PAW data and the cutoff, of 561 eV, are the defaults of the DFT code.", "The remaining notes are on the crystal's structure and ground state.", "The magnetic order is undecided, since the lowest states are too close to rank with confidence. DFT often gives a metal weak moments that the real one lacks, so this one's may not be real."]}, "run_times": {"this_property": ["r²SCAN single point (12 atoms, 168 k-points, spin-polarised): 56 s on 8 vCPUs (Intel Xeon).", "NumPy and SciPy, dipolar sum over the spin density: 9 s on 8 vCPUs (Intel Xeon).", "r²SCAN single point with force-theorem magnetic anisotropy, continued from the converged state (12 atoms, 168 k-points, 1,344-point k-mesh for the non-self-consistent bands, spin-polarised): 8.4 min on 8 vCPUs (Intel Xeon).", "Together these used 76 vCPU-minutes."]}}